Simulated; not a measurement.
{"step": "Al(CH3CH(CH2)CH3)3Cl* + Co(tmeda)Cl* → Co(CH3CH(CH2)CH3)(tmeda)Cl* + Al(CH3CH(CH2)CH3)2Cl*", "abbreviations": {"CH3CH(CH2)CH3": "isobutyl, C4H9", "tmeda": "tetramethylethylenediamine, C6H16N2"}, "face": "CoAl(110)", "about": "Part of a network of reactions for the thermal atomic layer deposition of CoAl on itself. The slab was cut from the crystal at rev-vdW-DF2's lattice (a = 2.839 Å), and is 6.2 Å thick, with its lowest 50% of atoms held and Al and Co outermost. It's the face that NiAl and RhAl have lowest in rev-vdW-DF2, and its surface energy is 5% above that of CoAl's own lowest, (210), at the middle of the film's range of chemical potentials. In rev-vdW-DF2's tests of this slab with Cl, CO and an adatom, a finer k-mesh than the energies' moved an energy of adsorption by up to 0.02 eV (0.8%), a wider cell (where the site was the same) by 0.006 eV (0.3%), and more held layers by 0.04 eV (1.9%), where the percentages are of those energies' mean size. The clean slab has no moment in rev-vdW-DF2, but r²SCAN+rVV10 has a magnetic state that is 41 meV an atom lower, which isn't used.", "method": "Plane-wave PAW DFT in our DFT code. rev-vdW-DF2 made the structures and vibrations, from starts that learned potentials proposed, and r²SCAN+rVV10, optB88-vdW and RPBE are single points on those structures. optB88-vdW is close kin to rev-vdW-DF2, so their agreement shows little, and RPBE has no dispersion, so it binds large fragments too weakly. A star marks what is adsorbed. Each fragment is alone in its cell on a clean face, where a film that grows is crowded and rough. Energies are electronic, with no zero-point energy unless they say so. The slab is Al56Co56, with its lowest 56 atoms held, in a cell of 1.60 nm² by 27.5 Å, with a dipole correction. Its k-mesh is 2×2 shifted for structures and 2×2 shifted for energies, which are extrapolated from a Gaussian smearing of 0.2 eV. Each energy had a search for lower electronic states. rev-vdW-DF2's also tested for a magnet, and the other methods have spin only where it found one. Wavenumbers are with the slab held still, so by the reduced mass the stretch of a bond to one of its atoms is too low, by up to about half where that atom is much the lighter. Reactants and products are each at their lowest found, and apart, from runs that aren't among those timed here. Atoms count as bonded within 1.22 times the sum of their covalent radii plus 0.1 Å, and hollows of different stacking aren't told apart.", "search": "The learned potential PET-MAD began 18 scans and 40 guesses with the bonds half made, and refined the lowest, which it also tried at 24 other places. Another learned potential climbed from 32 copies of the lowest tops. DFT tried 3 of the lowest paths, and a lower one may exist. Moves between sites and conformers are taken to be faster than the step. One calculator jumped between all these structures, which is the likely cause of any warning on its trajectory's energy.", "known_errors": ["Against 15 barriers of small molecules on Ru, Rh, Ir and NiAl, derived from measurements (three are those of functionals that match molecular beams, one of them RPBE), the mean absolute error was 0.41 eV (46% of the mean size) in rev-vdW-DF2, 0.50 (55%) in r²SCAN+rVV10, 0.35 (39%) in optB88-vdW and 0.16 (18%) in RPBE. On average rev-vdW-DF2 put the 7 from the gas 0.56 eV (77%) too low, the 5 splittings on the surface 0.29 eV (31%) too low and the 3 recombinations 0.28 eV (22%) too high. In rev-vdW-DF2, 29 differences between them of over 0.2 eV (0.87 on average) were 58% off, and 86% had the right sign. So rev-vdW-DF2 missed our pass mark (0.2 eV and 25%, with differences under 50% off and 85% right in sign). RPBE met it. Trends between faces are barely tested. No measured case had a halogen, a precursor or a large ligand, or was on Mo or a silicide.", "In all 26 whole reactions that were checked against tabulated enthalpies (of metal halides, carbonyls and RuO₄), all four methods put the way from the gaseous precursor to the film too far uphill, by a mean 1.6 to 1.9 eV a molecule (47% to 57% of the mean size). Their spread doesn't show this error, and how it's shared among the steps is unknown.", "A random 162 steps were searched again on PET-MAD alone, about three times as hard and from another seed. In rev-vdW-DF2 its top was over 0.1 eV lower (about 14% of a typical barrier) in 24, and that much higher in 11. Only 10 of the lower ones were converged saddles that lead to the products, and those were at most 0.5 eV lower.", "As a test of the program alone, VASP made r²SCAN+rVV10 single points on the same structures for 1099 steps of smaller fragments without spin. Its barriers differed from our DFT code's by a mean 0.004 eV (0.6% of their mean size), and by at most 0.03."], "outcome": "On the lowest proposed path DFT couldn't converge this step's saddle, so the barrier is only an estimate, which may be too high or too low. The top is no stationary point: DFT relaxed it with its reacting coordinates held where PET-MAD's path was highest, and with springs on any other bond within the adsorbate that was about to part. Its distances from the slab were held too, as a first relaxation slid away from that point or was otherwise unsound. ", "reaction_energy_eV": {"rev-vdW-DF2": -0.41, "optB88-vdW": -0.22, "RPBE": -0.36, "signs": "agree"}, "in_rev-vdW-DF2": {"apart": {"Al(CH3CH(CH2)CH3)3Cl*": "H to 1 Co; Cl to 1 Co", "Co(tmeda)Cl*": "Co to 2 Al and 1 Co; Cl to 1 Co", "Al(CH3CH(CH2)CH3)2Cl*": "Al to 1 Al and 2 Co; Cl to 1 Co", "Co(CH3CH(CH2)CH3)(tmeda)Cl*": "Co to 2 Al and 2 Co; C to 1 Co; H to 1 Co; Cl to 1 Al"}, "at_the_top": {"bonds_to_the_slab_Å": {"H19–Co(s)": [1.79], "Cl41–Co(s)": [2.33], "Co42–Co(s)": [2.34], "Co42–Al(s)": [2.67, 2.86], "Cl67–Co(s)": [2.27]}, "own_bonds_Å": {"Al1–C2": 1.97, "C2–C5": 1.55, "C5–C7": 1.53, "C5–C11": 1.53, "Al1–C15": 2.47, "C15–C18": 1.53, "C18–H19": 1.14, "C18–C20": 1.53, "C18–C24": 1.52, "Al1–C28": 1.98, "C28–C31": 1.53, "C31–C33": 1.53, "C31–C37": 1.53, "Al1–Cl41": 2.29, "Co42–N47": 2.18, "C43–N47": 1.48, "N47–C48": 1.48, "N47–C52": 1.5, "C52–C55": 1.53, "C55–N58": 1.46, "N58–C59": 1.46, "N58–C63": 1.46, "Co42–Cl67": 2.43}, "bader_charge_e": -0.67, "bader_charges_e": {"Al1": 2.22, "C2": -0.66, "C5": 0.09, "C7": 0.02, "C11": 0.03, "C15": -0.44, "C18": 0.07, "C20": 0.01, "C24": 0.0, "C28": -0.66, "C31": 0.07, "C33": 0.0, "C37": -0.01, "Cl41": -0.77, "Co42": 0.45, "C43": 0.26, "N47": -0.93, "C48": 0.3, "C52": 0.28, "C55": 0.35, "N58": -0.95, "C59": 0.33, "C63": 0.33, "Cl67": -0.6}, "work_function_eV": {"clean": 5.01, "with_it": 3.78}, "d_band_centre_of_the_bonded_atoms_when_clean_eV": -0.72, "moment_of_the_cell_μB": 3.12, "largest_move_of_a_slab_atom_Å": 0.18, "wavenumbers_cm-1": "189i 32 38 41 47 47 50 64 66 71 73 80 82 90 92 96 108 112 121 127 128 140 148 153 163 167 171 178 187 195 198 211 212 219 229 237 239 240 243 255 263 267 272 291 299 305 329 334 346 353 354 362 375 392 395 406 420 426 433 436 460 462 479 558 565 605 611 664 684 752 767 784 790 804 811 834 880 881 897 903 925 929 934 938 943 945 950 974 992 1006 1015 1022 1029 1049 1050 1055 1071 1079 1087 1093 1116 1135 1138 1139 1141 1149 1154 1162 1174 1184 1187 1194 1203 1211 1230 1247 1259 1282 1293 1303 1308 1314 1334 1341 1346 1353 1356 1362 1366 1367 1378 1383 1391 1394 1406 1407 1408 1411 1412 1419 1421 1424 1429 1429 1433 1435 1438 1439 1439 1441 1444 1445 1447 1449 1450 1457 1459 1461 2474 2485 2774 2776 2810 2821 2854 2856 2870 2870 2876 2877 2885 2909 2914 2921 2922 2923 2929 2937 2940 2955 2958 2962 2963 2966 2977 2980 2985 2985 2987 2993 2998 3002 3002 3008 3008 3010 3016 3021 3031 3037 3056"}}, "doubts": ["Some of these results are doubtful; see the notes after them."], "notes_on_the_results": {"doubts": ["Co(tmeda)Cl* has a moment, but r²SCAN+rVV10 would make the whole slab a magnet. So that method ran without spin, and its energy includes rev-vdW-DF2's change with spin, of -0.22 eV.", "Co(CH3CH(CH2)CH3)(tmeda)Cl* has a moment, but r²SCAN+rVV10 would make the whole slab a magnet. So that method ran without spin, and its energy includes rev-vdW-DF2's change with spin, of -0.47 eV.", "Co(CH3CH(CH2)CH3)(tmeda)Cl* is 0.43 eV higher in rev-vdW-DF2 in the lowest pose found with no bond past the usual limit.", "The top has a moment, but r²SCAN+rVV10 would make the whole slab a magnet. So that method ran without spin, and its energy includes rev-vdW-DF2's change with spin, of -0.47 eV."]}, "run_times": ["a search for a fragment's poses with the learned potential PET-MAD (153 atoms): 2,354 s on 16 vCPUs (Intel Xeon).", "a search for a step's saddles with the learned potential PET-MAD (179 atoms): 4,707 s on 16 vCPUs (AMD EPYC).", "rev-vdW-DF2 search for a saddle and its ends in our DFT code, with the learned potential PET-MAD choosing the steps, 2 runs (179 atoms): 38,283 to 38,745 s each on 16 vCPUs (Intel Xeon).", "rev-vdW-DF2 relaxation of a slab in our DFT code (112 atoms): 90 s on 16 vCPUs (AMD EPYC).", "rev-vdW-DF2 single point on a slab in our DFT code, with a search for lower electronic states, 4 runs (112 to 179 atoms): 52 to 2,051 s each on 16 vCPUs (AMD EPYC, Intel Xeon).", "r²SCAN+rVV10 single point on a slab in our DFT code, with a search for lower electronic states, 2 runs (112 to 179 atoms): 224 to 236 s each on 16 vCPUs (AMD EPYC).", "optB88-vdW single point on a slab in our DFT code, with a search for lower electronic states, 2 runs (112 to 179 atoms): 51 to 3,696 s each on 16 vCPUs (AMD EPYC, Intel Xeon).", "RPBE single point on a slab in our DFT code, with a search for lower electronic states, 2 runs (112 to 179 atoms): 48 to 5,071 s each on 16 vCPUs (AMD EPYC, Intel Xeon).", "searches for saddles and their ends with a learned potential, and not DFT (179 atoms): 39 s on one shared H100.", "rev-vdW-DF2 relaxation of a held top in our DFT code, with the learned potential PET-MAD choosing the steps (179 atoms): 1,551 s on 16 vCPUs (Intel Xeon).", "rev-vdW-DF2 force constants of an adsorbate by finite differences in our DFT code, 12 runs (179 atoms): 1,495 to 7,026 s each on 16 vCPUs (AMD EPYC, Intel Xeon)."]}